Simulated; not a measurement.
{"material": "amorphous B₈₀Si₂₀ at 2.431 g/cm³", "family": "covalent amorphous films", "design": {"base": "B", "second": "Si", "second_percent": 20, "third": null, "third_percent": 0, "fourth": null, "fourth_percent": 0, "packing": 101}, "nominal_atomic_percent": {"B": 80.0, "Si": 20.0}, "method": "One cell of this glass, which learned potentials quenched from the melt and DFT then relaxed. One cell's values scatter about the glass's. Springs hindered gas molecules from forming while it was hot, and where there is Si they also hinder any O from bonding to C or H. The density is an input. So fast a quench leaves far more dangling bonds than a real film has, and the composition may really crystallise or unmix. VASP then calculated the cells in r²SCAN+rVV10 at one k-point, without spin. A cell counts as relaxed if no force is over 0.15 eV/Å. A learned potential proposes how the ions follow a strain or a field, and directions in which it slides are pinned. That can leave one cell's modulus a fifth too high. The moduli are Voigt's averages, an upper bound. Neighbours are counted within 0.4 Å of the sum of their covalent radii but not across four-membered rings, and their means are over the atoms other than hydrogen. The mean bond length averages each kind of bond's median, and leaves out bonds to hydrogen. The formation energy is from the elements' crystals and molecules, whose runs had their own cutoff and k-meshes, with no correction. The electrons' responses are plain r²SCAN's. The spectrum is of independent electrons on a finer mesh, with the empty bands raised by HSE06's shift. The index is at 633 nm, from ε∞ in a finite field, with that spectrum's dispersion. A defect's absorption can pull a cell's index below √ε∞.", "check_against_measurements": {"summary": "Against measurements on deposited films, at their measured densities, this method's mean error, and its root-mean-square error in a change, were: Young's modulus 15% high and 31% (9 cases, and 4 with no value); index 31% high and 76% (10 cases, and 7 with no value); dielectric constant κ 4% low and 23% (13 cases, and 1 with no value). Over amorphous materials of all sorts, they were 1% high and 2% for 50 bond lengths, and 1% high and 13% for 53 coordination numbers. The index did no better than predicting no change. No formation energy or thermal conductivity was compared.", "properties": {"Young's modulus": {"bar": "missed, with an error in a change of 31%, against a bar of 22% and 143% for predicting no change", "least_change_taken_as_resolved": "37%"}, "dielectric constant κ": {"bar": "missed, with an error in a change of 23%, against a bar of 15% and 40% for predicting no change", "least_change_taken_as_resolved": "27%"}, "mean bond length": {"bar": "missed, with an error in a change of 2.7% among films, against a bar of 2% and 22% for predicting no change", "least_change_taken_as_resolved": "4%"}, "mean coordination number": {"bar": "missed, with an error in a change of 13% (15% among films), against a bar of 10% and 69% for predicting no change", "least_change_taken_as_resolved": "17%"}}, "failed": {"refractive index": "an error in a change of 76%, against a bar of 3.5% and 18% for predicting no change"}}, "atoms_in_the_cell": {"B": 80, "Si": 20}, "density_g_per_cm3": 2.431, "youngs_modulus_gpa": 271.471, "mean_coordination": 5.38, "mean_bond_length_angstrom": 1.882, "formation_energy_ev_per_atom": 0.256, "pressure_gpa": -1.705, "bulk_modulus_gpa": 156.154, "shear_modulus_gpa": 112.155, "hse06_gap_between_levels_at_gamma_ev": 0.668, "failures": ["It gave no response to a field. Its ε∞ was very uneven or far too large, as a level in the gap can make it, and is left out."], "structure_from_the_learned_potential": {"cubic_cell_side_angstrom": 9.914, "positions_angstrom": {"B": [[3.375, 2.201, 5.068], [8.816, 9.828, 0.182], [4.5, 2.351, 8.531], [8.074, 5.281, 2.939], [5.731, 1.477, 1.693], [6.572, 2.891, 2.203], [1.469, 3.493, 6.841], [0.967, 5.891, 8.981], [9.393, 1.492, 1.008], [0.15, 0.899, 9.319], [8.24, 3.04, 8.426], [9.291, 4.772, 1.768], [1.44, 0.266, 3.373], [0.717, 5.938, 4.248], [2.958, 2.874, 7.699], [3.288, 6.542, 6.346], [5.632, 0.08, 0.787], [0.975, 5.204, 2.447], [6.41, 3.829, 4.942], [4.574, 7.208, 0.681], [2.894, 0.423, 2.466], [4.794, 3.285, 5.372], [9.711, 4.572, 3.506], [9.831, 3.383, 7.631], [5.738, 9.491, 6.365], [3.322, 3.853, 4.576], [0.371, 9.041, 9.502], [3.955, 4.359, 1.36], [4.447, 8.805, 0.539], [2.927, 7.904, 7.747], [7.252, 2.744, 3.883], [5.108, 5.703, 1.056], [7.884, 6.905, 3.39], [9.621, 8.514, 1.188], [6.703, 7.98, 3.69], [1.563, 7.764, 8.804], [1.871, 0.42, 9.557], [3.789, 4.462, 3.085], [1.183, 1.953, 0.396], [4.884, 5.789, 7.033], [0.24, 5.776, 0.665], [4.861, 6.202, 5.296], [1.945, 8.755, 2.368], [3.815, 7.51, 4.891], [4.991, 4.796, 4.291], [3.348, 5.861, 0.714], [5.826, 6.95, 8.051], [6.509, 1.144, 6.308], [3.754, 6.429, 8.094], [5.914, 1.875, 7.81], [8.838, 5.783, 4.447], [5.847, 8.733, 7.94], [2.977, 8.471, 6.102], [2.671, 5.537, 9.079], [6.754, 8.078, 6.593], [4.372, 9.152, 5.293], [1.516, 8.336, 0.66], [9.352, 1.728, 7.982], [2.651, 5.328, 2.215], [4.467, 7.976, 8.716], [1.801, 6.65, 0.314], [5.324, 4.657, 2.406], [0.29, 2.228, 6.345], [7.827, 4.485, 9.192], [5.7, 7.843, 5.065], [1.599, 1.744, 2.276], [6.247, 6.504, 6.304], [9.134, 5.733, 8.958], [4.155, 9.239, 7.305], [2.666, 1.279, 0.985], [8.819, 0.039, 1.93], [8.578, 4.561, 7.674], [6.075, 2.097, 5.003], [2.167, 1.901, 6.388], [2.91, 9.437, 0.972], [9.892, 1.085, 2.871], [6.74, 4.297, 3.214], [7.518, 1.545, 7.851], [6.214, 1.47, 3.356], [0.157, 9.14, 2.864]], "Si": [[6.902, 9.694, 2.565], [4.21, 2.469, 0.567], [4.752, 3.833, 7.227], [1.563, 3.684, 9.005], [1.916, 3.489, 3.219], [2.097, 0.224, 5.316], [7.661, 5.141, 5.985], [9.584, 7.481, 8.157], [8.716, 8.46, 6.283], [6.936, 0.005, 9.194], [1.99, 5.107, 5.682], [9.237, 2.472, 4.253], [6.635, 6.033, 9.681], [4.293, 0.812, 3.901], [8.231, 3.167, 0.913], [2.476, 7.064, 3.375], [3.105, 0.838, 8.034], [8.348, 6.767, 1.303], [8.586, 0.839, 6.217], [9.522, 7.764, 4.251]]}}, "structure_relaxed_by_dft": {"cubic_cell_side_angstrom": 9.914, "positions_angstrom": {"B": [[3.388, 2.3, 4.966], [8.802, 9.778, 0.185], [4.5, 2.333, 8.555], [8.067, 5.313, 2.943], [5.802, 1.447, 1.731], [6.617, 2.892, 2.232], [1.458, 3.484, 6.833], [0.875, 5.995, 8.918], [9.424, 1.477, 1.02], [0.165, 0.855, 9.314], [8.274, 3.077, 8.473], [9.333, 4.819, 1.758], [1.444, 0.25, 3.378], [0.719, 5.91, 4.267], [2.953, 2.805, 7.723], [3.131, 6.648, 6.258], [5.687, 0.037, 0.861], [1.005, 5.076, 2.586], [6.406, 3.906, 4.933], [4.567, 7.15, 0.296], [2.903, 0.345, 2.445], [4.761, 3.431, 5.441], [9.646, 4.563, 3.517], [9.843, 3.378, 7.662], [5.715, 9.448, 6.35], [3.346, 4.022, 4.582], [0.367, 9.001, 9.512], [3.942, 4.274, 1.435], [4.541, 8.755, 0.743], [2.903, 7.84, 7.678], [7.212, 2.798, 3.92], [5.06, 5.778, 1.054], [7.875, 6.931, 3.463], [9.652, 8.521, 1.227], [6.69, 8.03, 3.739], [1.58, 7.682, 8.778], [1.881, 0.308, 9.552], [3.805, 4.769, 3.119], [1.209, 1.857, 0.417], [4.965, 5.924, 7.281], [0.14, 5.8, 0.559], [4.872, 6.313, 5.343], [1.905, 8.695, 2.361], [3.75, 7.493, 4.873], [5.025, 4.914, 4.337], [3.338, 5.682, 0.529], [6.173, 7.077, 7.977], [6.472, 1.135, 6.305], [3.405, 6.213, 7.888], [5.893, 1.909, 7.778], [8.834, 5.801, 4.469], [5.838, 8.754, 7.946], [2.903, 8.478, 6.065], [2.468, 5.368, 9.028], [6.806, 8.094, 6.644], [4.315, 9.184, 5.314], [1.558, 8.304, 0.598], [9.354, 1.71, 7.985], [2.584, 5.338, 2.08], [4.535, 7.567, 8.487], [1.772, 6.542, 0.342], [5.319, 4.826, 2.387], [0.277, 2.219, 6.365], [7.822, 4.567, 9.161], [5.721, 7.931, 5.123], [1.608, 1.668, 2.236], [6.264, 6.495, 6.322], [9.114, 5.789, 8.922], [4.131, 9.17, 7.279], [2.683, 1.18, 0.959], [8.841, 0.051, 1.95], [8.606, 4.589, 7.67], [5.993, 2.19, 5.082], [2.19, 1.937, 6.334], [2.93, 9.32, 1.003], [9.9, 1.111, 2.884], [6.711, 4.345, 3.214], [7.508, 1.582, 7.929], [6.216, 1.499, 3.41], [0.16, 9.119, 2.889]], "Si": [[6.94, 9.726, 2.614], [4.237, 2.38, 0.611], [4.726, 3.91, 7.364], [1.574, 3.509, 9.022], [2.24, 3.395, 3.057], [2.11, 0.241, 5.33], [7.67, 5.159, 5.993], [9.589, 7.557, 8.163], [8.75, 8.491, 6.294], [6.923, 0.022, 9.188], [1.964, 5.104, 5.666], [9.215, 2.535, 4.238], [6.716, 6.173, 9.723], [4.262, 0.821, 3.892], [8.285, 3.208, 0.904], [2.417, 6.985, 3.387], [3.092, 0.797, 7.993], [8.367, 6.797, 1.359], [8.54, 0.86, 6.268], [9.576, 7.751, 4.307]]}}, "run_times": ["melt and quenches on learned NEPs in LAMMPS, and an anneal on PET-MAD-S 1.6, 6 runs (100 atoms): 4,742 to 6,138 s each on 4 vCPUs (AMD EPYC).", "r²SCAN+rVV10 relaxation in VASP, 6 runs (100 atoms): 337 to 1,178 s each on 16 vCPUs (AMD EPYC, Intel Xeon).", "r²SCAN response to a field in VASP, 4 runs (100 atoms): 738 to 1,276 s each on 16 vCPUs (AMD EPYC, Intel Xeon).", "r²SCAN+rVV10 force constants in VASP, 3 runs (100 atoms): 513 to 812 s each on 16 vCPUs (AMD EPYC).", "r²SCAN+rVV10 elastic constants in VASP, 5 runs (100 atoms): 393 to 1,053 s each on 16 vCPUs (AMD EPYC, Intel Xeon).", "HSE06 levels in VASP, 4 runs (100 atoms): 52 to 67 s each on 16 vCPUs (AMD EPYC).", "r²SCAN optical spectrum in VASP, 4 runs (100 atoms): 163 to 267 s each on 16 vCPUs (AMD EPYC, Intel Xeon).", "r²SCAN+rVV10 force constants in VASP, with no result: 234 s on 16 vCPUs (Intel Xeon).", "r²SCAN+rVV10 elastic constants in VASP, with no result: 323 s on 16 vCPUs (Intel Xeon)."]}